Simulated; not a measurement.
{"fragment": "Cl2", "formula": "Cl2", "face": "δ-Ni₂Si(100)", "about": "Part of a network of reactions for the thermal atomic layer deposition of Ni2Si on itself. The slab was cut from the crystal at rev-vdW-DF2's lattice (a = 5.016, b = 3.715, c = 7.040 Å), and is 6.9 Å thick, with its lowest 44% of atoms held and Ni outermost. In rev-vdW-DF2 it had the lowest surface energy, by only 1 to 3%, of 57 endings of 9 low-index faces that aren't polar, each in its smallest cell, at chemical potentials midway between those of the film's equilibria with its two neighbouring solids. In rev-vdW-DF2's tests of this slab with Cl, CO and an adatom, a finer k-mesh than the energies' moved an energy of adsorption by up to 0.007 eV (0.5%), a wider cell (where the site was the same) by 0.009 eV (0.7%), and more held layers by 0.07 eV (5.0%), where the percentages are of those energies' mean size. The film is taken to be this form of the crystal, though it may grow in another, or be amorphous.", "method": "Plane-wave PAW DFT. rev-vdW-DF2 made the structures and vibrations, from starts that learned potentials proposed, and r²SCAN+rVV10, optB88-vdW and RPBE are single points on those structures. optB88-vdW is close kin to rev-vdW-DF2, so their agreement shows little, and RPBE has no dispersion, so it binds large fragments too weakly. A star marks what is adsorbed. Each fragment is alone in its cell on a clean face, where a film that grows is crowded and rough. Energies are electronic, with no zero-point energy unless they say so. The slab is Ni48Si24, with its lowest 32 atoms held, in a cell of 1.05 nm² by 22.5 Å, with a dipole correction. Its k-mesh is 2×2 shifted for structures and 3×3 for energies, which are extrapolated from a Gaussian smearing of 0.2 eV. Each energy had a search for lower electronic states. rev-vdW-DF2's also tested for a magnet, and the other methods have spin only where it found one. Free molecules and solids were relaxed in rev-vdW-DF2 too, in cells and meshes of their own, and each method has one cutoff for them and the slab. Atoms count as bonded within 1.22 times the sum of their covalent radii plus 0.1 Å, and hollows of different stacking aren't told apart. Wavenumbers are with the slab held still, so by the reduced mass the stretch of a bond to one of its atoms is too low, by up to about half where that atom is much the lighter.", "search": "The learned potential PET-MAD relaxed 40 starts, which were made by docking it at random sites. Another learned potential relaxed 48 more starts. DFT relaxed 2 of the proposed structures.", "known_errors": ["Against 9 binding energies of H, O and small molecules on Ru, Rh and Ir, derived from measurements, the mean absolute error was 0.33 eV (29% of the mean size) in rev-vdW-DF2, 0.49 (43%) in r²SCAN+rVV10, 0.33 (29%) in optB88-vdW and 0.29 (25%) in RPBE. In rev-vdW-DF2, all of them were too strong. RPBE's error is mostly that of NH₃ and two alkanes, which it binds too weakly or not at all. In rev-vdW-DF2, 7 differences between them of over 0.2 eV (0.61 on average) were 25% off, and 100% had the right sign. So rev-vdW-DF2 missed our pass mark (0.2 eV and 25%, with differences under 50% off and 85% right in sign). Trends between faces are barely tested. No measured case had a halogen, a precursor or a large ligand, or was on Mo or a compound.", "A random 75 early fragments were searched again, about three times as hard and from another seed. In rev-vdW-DF2 that found a state over 0.1 eV lower (3% of a mean formation energy) in 6 of them, by at most 0.8 eV. The larger ones among them had had about 50 to 65 starts on PET-MAD, where later ones have 112."], "first_starts_that_became_something_else_on_PET-MAD": {"2 Cl*": 40}, "outcome": "No minimum was found in which it stays whole. In rev-vdW-DF2 the lowest of its starts relaxed to 2 Cl*.", "run_times": ["a search for a fragment's poses with the learned potential PET-MAD (74 atoms): 166 s on 16 vCPUs (AMD EPYC).", "relaxations with a learned potential, and not DFT (74 atoms): 8 s on one shared H100.", "rev-vdW-DF2 relaxation of a slab, 3 runs (72 to 74 atoms): 23 to 73 s each on 16 vCPUs (AMD EPYC, Intel Xeon).", "rev-vdW-DF2 single point on a slab, with a search for lower electronic states, 2 runs (72 atoms): 21 to 200 s each on 16 vCPUs (AMD EPYC).", "r²SCAN+rVV10 single point on a slab, with a search for lower electronic states (72 atoms): 89 s on 16 vCPUs (AMD EPYC).", "optB88-vdW single point on a slab, with a search for lower electronic states (72 atoms): 32 s on 16 vCPUs (AMD EPYC).", "RPBE single point on a slab, with a search for lower electronic states (72 atoms): 26 s on 16 vCPUs (AMD EPYC)."]}